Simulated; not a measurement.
{"material": "amorphous SiO₂/largely crystalline HfO₂ with an oxide layer of Y, at 10.9×10¹⁴ cations/cm²", "family": "thinner and thicker dipole layers between amorphous silica and largely crystalline hafnia", "design": {"dopant": "Y", "codopant": null, "share": 50, "cations": 12}, "added_cations_1e14_per_cm2": {"Y": 10.88}, "method": "Learned potentials made this structure. NEP89 quenched the two films, and PET-MAD relaxed them, and then, with every mass set to 25 u, melted the middle of the stack at 5000 K, held it at 3200 K for 4.5 ps, cooled it to 1400 K in 9 ps and then to 100 K, and relaxed it. r²SCAN at 500 eV (PAW, Γ point, dipole correction) then relaxed it for up to 12 steps, towards 0.12 eV/Å. Atoms tagged 0 stayed where the potentials put them, and those tagged 2 moved as one body. The undoped stacks' and crystalline oxides' values were calculated beforehand in the DFT code, with the same PAW files. A threshold shift is the vacuum step of a blank, which is the same stack with a layer of HfO₂, less this stack's. The blank's layer has as many cations as this one. What HSE06 adds to the blank is taken from a blank with eight. No cell was tested for whether bonds still join the silica to the hafnia.", "check_against_measurements": "At this dose the method failed its check. With La, Al and Y, mean shifts from the blank were 0.37 V off, where predicting no shift gives 0.29, though the three came out in the measured order. From the stack with no layer, which wasn't the check's zero, they were 0.20 V off. The measured values were interpolated or scaled from other doses, and the other elements and quantities are unchecked at this one. Measured with Y alone, in other stacks: −0.14 V for 0.1 nm of its oxide, and −0.22 V for 0.7 nm (Zheng et al., IEEE Transactions on Electron Devices, 2022).", "limits": "There is no silicon channel, gate metal or fixed charge, and the layer was put at the interface by hand. The potentials have no explicit long-range electrostatics. PET-MAD's energies favour large dipoles more than r²SCAN's do, so it probably exaggerates differences between layers. The slab's free faces can set its gap. The melt's height is fixed by an assumed volume for each oxide, which the added thickness mostly repeats.", "note": "This is one small glass. Its step scatters from glass to glass by 0.6 to 1.2 V, depending on the layer, so only the mean of many is a prediction. A state's shares are as the DFT code divides it among the atoms, and another division would give other shares.", "zero_of_the_shifts": "The blank only adds HfO₂ to HfO₂, which should shift nothing, yet its vacuum step lies 0.41 ± 0.05 V from that of the stack with no layer, for an unknown cause. So the zero of these shifts is unsure by about that much, and those from the blank were mostly more negative than the measured ones.", "threshold_shift_of_all_cells_V": {"mean": -0.667, "standard_error": 0.079, "cells": 128, "mean_from_the_stack_with_no_layer": -0.257}, "r2SCAN": {"vacuum_step_hafnia_less_silica_eV": -1.367, "slab_gap_eV": 4.098, "highest_filled_state_shares": {"O": 0.95, "Si": 0.0, "Hf": 0.02, "Y": 0.03}, "lowest_empty_state_shares": {"O": 0.41, "Si": 0.0, "Hf": 0.58, "Y": 0.02}, "threshold_shift_V": -0.07, "largest_force_left_eV_per_angstrom": 0.11, "dopants": {"Y": {"effective_coordination_number": 5.29, "oxygen_bond_angstrom": 2.272, "share_of_its_oxygens_on_Si": 0.24, "share_of_its_oxygens_on_Hf": 0.71}}, "Si_O_Si_bridges": 43, "oxygens_on_one_Si": 10, "O_O_bonds": 0}, "structure_from_the_learned_potentials": {"cell_angstrom": [10.5, 10.5, 30.0], "elements": "O O O O Si O Si O O O O O Si O O Si Si Si O Si Si O O O Si O Si O O Si O O O Si O O O O O Si Si O O Si O O O O O Si Si O O O O O O Si Si O Si O O O Si Si O O Si O O Si O Hf Hf O O O O O O O O O O O O Hf O O Hf Hf O O O Hf Hf O O Hf O Hf Hf O Hf Hf Hf Hf O O Hf O Hf O O O O O O O O O O Hf O O O O Hf Hf Hf Hf O O O O Hf O Hf O O Hf O O O O Y Y O Y Y Y O O O O O O O O Y Y Y O Y O Y O Y O Y O O O", "tags": "010011110010000101000110111100010010000011101100100010111111000110101101212112222211122112221222111211121121112222121111211121222112122222212111111111111111111111111111111111", "positions_angstrom": [[7.958, 3.794, 7.361], [6.206, 8.553, 9.695], [5.118, 6.359, 5.061], [9.864, 5.05, 5.81], [2.99, 9.526, 9.336], [0.957, 2.815, 9.554], [3.892, 4.879, 10.207], [6.98, 10.12, 12.598], [9.252, 0.925, 7.512], [0.346, 1.408, 5.38], [5.091, 5.961, 9.757], [6.62, 9.999, 7.375], [1.799, 3.466, 8.324], [5.679, 4.941, 7.15], [5.818, 0.955, 5.202], [10.18, 7.809, 11.657], [1.825, 1.175, 6.057], [6.221, 7.027, 10.239], [1.164, 7.209, 6.268], [4.845, 2.131, 5.753], [5.746, 4.946, 5.517], [6.492, 3.417, 9.443], [4.475, 9.887, 12.402], [1.703, 10.051, 6.063], [1.104, 1.317, 10.218], [7.763, 6.647, 9.775], [1.382, 2.265, 13.244], [7.132, 3.681, 12.116], [5.318, 7.782, 7.391], [0.31, 5.913, 6.842], [3.46, 8.271, 5.716], [2.797, 5.546, 11.184], [8.858, 8.914, 8.542], [5.643, 9.071, 8.324], [3.414, 8.461, 10.514], [2.117, 8.838, 8.141], [7.311, 4.863, 5.052], [4.976, 3.59, 5.001], [1.847, 2.175, 7.345], [2.095, 8.552, 6.543], [9.113, 7.385, 9.071], [0.98, 8.49, 12.206], [7.954, 0.324, 10.028], [9.296, 1.217, 5.883], [8.867, 8.871, 11.637], [3.221, 4.054, 8.955], [4.357, 10.012, 8.642], [9.771, 6.56, 7.867], [9.541, 6.584, 12.54], [6.4, 3.652, 7.834], [5.002, 7.804, 5.791], [8.697, 2.614, 5.307], [10.317, 7.33, 10.131], [8.28, 0.032, 5.334], [10.419, 0.329, 9.733], [9.125, 1.003, 12.388], [5.715, 7.456, 11.785], [9.078, 0.01, 8.865], [5.606, 0.546, 12.6], [2.591, 3.311, 13.463], [6.719, 10.214, 5.738], [3.318, 1.574, 5.479], [5.481, 2.404, 7.263], [1.289, 1.659, 11.763], [8.295, 10.431, 11.593], [8.514, 4.124, 5.865], [2.4, 0.424, 9.853], [6.064, 8.851, 5.113], [6.1, 3.109, 11.008], [6.809, 7.813, 15.534], [1.253, 4.799, 7.574], [4.246, 8.345, 11.911], [6.192, 2.564, 23.175], [2.868, 8.91, 17.431], [7.657, 2.562, 24.568], [7.481, 6.438, 18.731], [4.701, 5.924, 19.189], [0.939, 6.065, 23.179], [0.94, 9.569, 23.175], [0.942, 2.568, 23.185], [8.915, 9.578, 22.978], [3.703, 7.818, 24.934], [4.711, 1.098, 21.025], [2.445, 0.397, 17.176], [10.116, 0.782, 21.357], [6.51, 4.31, 24.997], [3.666, 9.579, 22.979], [8.794, 9.636, 20.837], [9.659, 9.148, 14.444], [3.702, 4.316, 24.945], [5.079, 7.813, 23.469], [7.662, 6.062, 24.567], [4.948, 7.698, 21.236], [1.265, 7.817, 24.987], [8.918, 2.566, 22.986], [5.073, 0.815, 23.467], [4.243, 4.471, 17.479], [7.433, 8.21, 20.596], [7.662, 0.867, 20.433], [10.324, 0.818, 23.47], [1.201, 8.242, 16.445], [5.938, 7.519, 19.397], [0.875, 7.932, 19.755], [6.515, 7.813, 24.993], [3.576, 6.073, 20.888], [2.892, 5.305, 13.179], [7.662, 9.566, 24.564], [3.463, 2.806, 20.848], [9.95, 9.448, 19.226], [9.864, 2.725, 19.005], [2.412, 6.065, 24.564], [6.189, 9.564, 23.179], [2.41, 2.566, 24.573], [8.949, 4.317, 24.941], [2.307, 7.68, 21.134], [1.258, 0.815, 24.997], [9.992, 7.855, 21.338], [7.138, 2.287, 17.92], [2.101, 4.305, 17.876], [6.06, 4.87, 16.571], [8.949, 0.814, 24.942], [10.484, 6.048, 19.294], [4.729, 4.347, 21.437], [8.808, 2.872, 16.977], [6.506, 0.815, 24.993], [7.42, 3.596, 20.472], [3.7, 0.818, 24.941], [1.261, 4.319, 24.999], [10.327, 7.818, 23.466], [6.301, 2.221, 19.65], [0.849, 4.147, 19.427], [10.326, 4.314, 23.473], [4.516, 3.063, 19.097], [8.916, 6.068, 22.982], [8.954, 7.819, 24.935], [3.669, 6.062, 22.981], [2.411, 9.569, 24.563], [3.667, 2.57, 22.987], [5.074, 4.311, 23.472], [4.257, 2.994, 16.087], [6.19, 6.061, 23.182], [9.054, 2.468, 20.902], [2.225, 7.179, 18.49], [3.583, 6.146, 16.508], [1.542, 0.928, 14.234], [9.602, 4.733, 16.831], [7.806, 6.092, 16.584], [9.612, 0.877, 14.508], [10.055, 4.224, 21.266], [8.689, 6.071, 20.638], [0.722, 0.78, 18.526], [5.967, 3.581, 14.689], [4.696, 8.91, 18.658], [5.794, 1.532, 11.325], [3.514, 7.585, 13.137], [1.807, 2.227, 19.887], [8.067, 2.692, 15.101], [1.595, 6.2, 14.424], [4.685, 5.257, 13.936], [5.288, 1.373, 13.95], [4.797, 7.192, 15.083], [1.474, 8.543, 14.274], [8.055, 7.916, 13.717], [2.036, 9.644, 19.343], [3.466, 1.062, 15.388], [10.006, 1.35, 16.683], [3.688, 9.521, 20.705], [3.653, 9.149, 15.531], [1.316, 6.042, 16.689], [2.246, 4.58, 20.791], [8.949, 4.425, 13.107], [4.653, 3.829, 11.191], [0.004, 2.973, 13.707], [7.84, 5.619, 14.395]]}, "structure_after_r2SCAN": {"cell_angstrom": [10.5, 10.5, 30.0], "elements": "O O O O Si O Si O O O O O Si O O Si Si Si O Si Si O O O Si O Si O O Si O O O Si O O O O O Si Si O O Si O O O O O Si Si O O O O O O Si Si O Si O O O Si Si O O Si O O Si O Hf Hf O O O O O O O O O O O O Hf O O Hf Hf O O O Hf Hf O O Hf O Hf Hf O Hf Hf Hf Hf O O Hf O Hf O O O O O O O O O O Hf O O O O Hf Hf Hf Hf O O O O Hf O Hf O O Hf O O O O Y Y O Y Y Y O O O O O O O O Y Y Y O Y O Y O Y O Y O O O", "tags": "010011110010000101000110111100010010000011101100100010111111000110101101212112222211122112221222111211121121112222121111211121222112122222212111111111111111111111111111111111", "positions_angstrom": [[7.958, 3.794, 7.361], [6.201, 8.57, 9.7], [5.118, 6.359, 5.061], [9.864, 5.05, 5.81], [2.981, 9.544, 9.324], [0.94, 2.812, 9.533], [3.843, 4.916, 10.203], [6.948, 10.205, 12.6], [9.252, 0.925, 7.512], [0.346, 1.408, 5.38], [5.056, 5.99, 9.77], [6.62, 9.999, 7.375], [1.799, 3.466, 8.324], [5.679, 4.941, 7.15], [5.818, 0.955, 5.202], [10.104, 7.873, 11.664], [1.825, 1.175, 6.057], [6.194, 7.048, 10.249], [1.164, 7.209, 6.268], [4.845, 2.131, 5.753], [5.746, 4.946, 5.517], [6.475, 3.458, 9.446], [4.451, 9.943, 12.372], [1.703, 10.051, 6.063], [1.08, 1.322, 10.207], [7.729, 6.652, 9.763], [1.305, 2.365, 13.191], [7.016, 3.768, 12.137], [5.318, 7.782, 7.391], [0.31, 5.913, 6.842], [3.46, 8.271, 5.716], [2.732, 5.599, 11.146], [8.858, 8.914, 8.542], [5.643, 9.071, 8.324], [3.387, 8.485, 10.501], [2.117, 8.838, 8.141], [7.311, 4.863, 5.052], [4.976, 3.59, 5.001], [1.847, 2.175, 7.345], [2.095, 8.552, 6.543], [9.094, 7.381, 9.069], [0.901, 8.584, 12.183], [7.906, 0.354, 9.978], [9.296, 1.217, 5.883], [8.797, 8.935, 11.595], [3.209, 4.069, 8.948], [4.357, 10.012, 8.642], [9.771, 6.56, 7.867], [9.447, 6.692, 12.584], [6.4, 3.652, 7.834], [5.002, 7.804, 5.791], [8.697, 2.614, 5.307], [10.266, 7.327, 10.162], [8.28, 0.032, 5.334], [10.393, 0.329, 9.738], [9.073, 1.092, 12.302], [5.676, 7.507, 11.792], [9.06, 0.013, 8.858], [5.561, 0.619, 12.584], [2.499, 3.424, 13.409], [6.719, 10.214, 5.738], [3.318, 1.574, 5.479], [5.481, 2.404, 7.263], [1.276, 1.679, 11.744], [8.241, 10.495, 11.548], [8.514, 4.124, 5.865], [2.38, 0.44, 9.829], [6.064, 8.851, 5.113], [6.042, 3.162, 10.999], [6.684, 7.998, 15.497], [1.253, 4.799, 7.574], [4.211, 8.4, 11.894], [5.97, 2.806, 23.068], [2.738, 9.076, 17.366], [7.435, 2.804, 24.46], [7.307, 6.627, 18.666], [4.537, 6.13, 19.098], [0.717, 6.307, 23.071], [0.717, 9.811, 23.067], [0.72, 2.81, 23.077], [8.693, 9.82, 22.87], [3.481, 8.06, 24.826], [4.522, 1.317, 20.947], [2.335, 0.57, 17.097], [9.914, 1.012, 21.25], [6.287, 4.552, 24.89], [3.444, 9.821, 22.871], [8.619, 9.858, 20.725], [9.556, 9.306, 14.389], [3.479, 4.558, 24.837], [4.857, 8.055, 23.361], [7.439, 6.303, 24.459], [4.752, 7.921, 21.132], [1.042, 8.059, 24.879], [8.695, 2.807, 22.878], [4.851, 1.057, 23.36], [4.084, 4.659, 17.402], [7.254, 8.439, 20.496], [7.466, 1.052, 20.318], [10.101, 1.06, 23.362], [1.056, 8.418, 16.422], [5.761, 7.722, 19.318], [0.707, 8.152, 19.669], [6.292, 8.054, 24.886], [3.356, 6.312, 20.762], [2.752, 5.442, 13.151], [7.44, 9.808, 24.456], [3.29, 3.042, 20.748], [9.787, 9.668, 19.122], [9.682, 2.913, 18.908], [2.189, 6.307, 24.456], [5.966, 9.806, 23.071], [2.188, 2.808, 24.465], [8.727, 4.558, 24.834], [2.106, 7.932, 21.076], [1.035, 1.056, 24.889], [9.808, 8.088, 21.232], [6.966, 2.42, 17.762], [1.937, 4.493, 17.799], [5.896, 5.077, 16.51], [8.726, 1.056, 24.835], [10.315, 6.266, 19.182], [4.512, 4.603, 21.329], [8.674, 3.04, 16.893], [6.284, 1.057, 24.885], [7.201, 3.765, 20.302], [3.477, 1.06, 24.833], [1.039, 4.56, 24.891], [10.104, 8.059, 23.358], [6.118, 2.37, 19.491], [0.662, 4.343, 19.333], [10.103, 4.556, 23.365], [4.346, 3.256, 18.998], [8.694, 6.309, 22.874], [8.731, 8.06, 24.827], [3.447, 6.304, 22.874], [2.188, 9.811, 24.455], [3.444, 2.812, 22.879], [4.851, 4.553, 23.365], [4.13, 3.167, 16.023], [5.968, 6.302, 23.074], [8.835, 2.686, 20.795], [2.115, 7.35, 18.484], [3.425, 6.352, 16.462], [1.44, 1.051, 14.211], [9.463, 4.905, 16.757], [7.66, 6.274, 16.537], [9.497, 1.025, 14.436], [9.841, 4.441, 21.15], [8.526, 6.31, 20.531], [0.588, 0.977, 18.429], [5.846, 3.75, 14.626], [4.55, 9.129, 18.571], [5.766, 1.578, 11.294], [3.429, 7.673, 13.102], [1.631, 2.445, 19.799], [7.993, 2.91, 14.995], [1.467, 6.344, 14.396], [4.525, 5.374, 13.916], [5.225, 1.467, 13.915], [4.683, 7.323, 15.038], [1.355, 8.725, 14.25], [7.938, 8.055, 13.689], [1.878, 9.84, 19.24], [3.375, 1.227, 15.335], [9.889, 1.546, 16.59], [3.511, 9.752, 20.618], [3.51, 9.281, 15.469], [1.152, 6.223, 16.636], [2.046, 4.803, 20.692], [8.812, 4.535, 13.144], [4.583, 3.851, 11.177], [-0.082, 3.078, 13.596], [7.645, 5.768, 14.359]]}, "run_times": ["melt and quench of 2 cells with the learned potential PET-MAD, 64 runs (174 atoms): 2,222 to 5,512 s each on 4 vCPUs (AMD EPYC, Intel Xeon).", "r²SCAN relaxation, 128 runs (174 atoms): 111 to 937 s each on 16 vCPUs (AMD EPYC, Intel Xeon).", "HSE06 single point, 4 runs (174 atoms): 446 to 554 s each on 16 vCPUs (AMD EPYC)."]}